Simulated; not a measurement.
{"formula": "Na3Ce2YSe6", "space_group": "C2/m", "property": "electric field gradients and quadrupole couplings", "method": {"name": "r²SCAN+rVV10", "program": "dft", "known_error": "In our tests on 74 crystals, none a known magnet or with a U, 83 quadrupole couplings lay typically 10% from the measured ones, but small ones can be far off, and in four salts with nearly degenerate d orbitals Fe's Mössbauer splittings were mostly 1.6 to 3 times too large."}, "notes": ["The gradients are for atoms at rest. Vzz is the tensor's principal value of largest size. A coupling is the size of eQVzz/h, for the isotope's tabulated quadrupole moment Q (Stone, IAEA, INDC(NDS)-0833, 2021). A site's number counts its element's sites in the structure's order.", "Spin–orbit coupling is left out, which can move the gradients at and beside Ce. In our tests it moved some heavy elements' by next to nothing, and Bi's in Bi₂Se₃ by over half.", "The gradients are those of the magnetic state, whose order, uneven filling of the orbitals or slight distortion can give a site a gradient or an asymmetry that the structure's symmetry forbids. Where it makes a site's atoms differ, the largest is given. An NQR line leaves out the hyperfine field of that order, which would split it.", "The remaining notes are on the crystal's structure and ground state.", "r²SCAN leaves the 4f electron of trivalent Ce at the Fermi level, which can make an insulator a metal. A partly filled 4f shell has several states in r²SCAN, and a calculation can end in one that is up to 0.1 eV per atom above the lowest.", "r²SCAN+rVV10 can choose the wrong magnetic order, or give one to a crystal that really has none."], "caution": "The crystal's structure or ground state is in some doubt; see the notes after the results.", "structure": {"cell": {"a": 7.341, "b": 12.717, "c": 7.278, "beta": 109.67}, "sites": [["Na", "2a", 0, 0, 0], ["Na", "4g", 0, 0.3324, 0], ["Ce", "4h", 0, 0.1666, 0.5], ["Y", "2d", 0, 0.5, 0.5], ["Se", "4i", 0.255, 0, 0.737], ["Se", "8j", 0.2415, 0.3379, 0.7382]], "relaxed_in": "r²SCAN+rVV10", "starting_structure": "a calculated one from the Alexandria database"}, "values": {"sites": {"Na1": {"Vzz_1e21_V_per_m2": 0.28, "asymmetry": 0.36, "Vzz_axis": "towards a neighbouring Se", "isotope": "23Na", "quadrupole_coupling_size_MHz": 0.696, "highest_NQR_line_MHz": 0.355}, "Na2": {"Vzz_1e21_V_per_m2": -0.142, "asymmetry": 0.04, "Vzz_axis": "towards a neighbouring Se", "isotope": "23Na", "quadrupole_coupling_size_MHz": 0.356, "highest_NQR_line_MHz": 0.178}, "Ce": {"Vzz_1e21_V_per_m2": null}, "Y": {"Vzz_1e21_V_per_m2": 0.7, "asymmetry": 0.42}, "Se1": {"Vzz_1e21_V_per_m2": 2.19, "asymmetry": 0.05}, "Se2": {"Vzz_1e21_V_per_m2": 2.2, "asymmetry": 0.15}}}, "ground_state": {"method": "r²SCAN+rVV10", "program": "dft", "energy_above_hull_meV_per_atom": 3, "magnetic_order": "antiferromagnetic", "kind_of_order_is_decided_in_this_method": false}, "notes_on_the_results": {"notes": ["In 10²¹ V/m², Vzz comes out as +2.9 (asymmetry 0.07) at Ce. That isn't given as a value, since the f shell may be partly filled, and this calculation can't be relied on for which of its orbitals are filled.", "The remaining notes are on the crystal's structure and ground state.", "The magnetic order is undecided, since the lowest states are too close to rank with confidence.", "The gap depends on the order: in r²SCAN+rVV10 and on the same k-points, another state, with a net moment of 2.0 μB per formula unit, has a gap that is 0.12 eV narrower.", "Beside the open 4f shell of trivalent Ce, the gap in r²SCAN+rVV10 usually opens at the 4f levels, and one of this size was typically a third of HSE06's in our tests."]}, "run_times": {"this_property": ["r²SCAN+rVV10 single point with electric field gradients (12 atoms, 5×5×5 k-mesh, spin-polarised): 2.6 min on 16 vCPUs (Intel Xeon)."]}}